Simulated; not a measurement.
{"formula": "BaSrTiS4", "space_group": "P2_1/m", "property": "infrared spectrum", "method": {"name": "r²SCAN+rVV10, from the harmonic vibrations at Γ and the Born charges, with the response to a field in r²SCAN", "program": "dft", "known_error": "In our tests of r²SCAN on 200 measured infrared and Raman lines of 41 crystals, half of the frequencies were within 1.6% and nine in ten within 7%, soft ones worst, but no intensity was compared with a measurement."}, "notes": ["By symmetry, the optical modes are 13Ag + 8Bg, seen in Raman spectra alone; and 7Au + 11Bu, seen in infrared spectra alone.", "Only a few kinds of bond are examined in naming a mode's motion, so it may also stretch others.", "The lines are at their harmonic, transverse frequencies, and a negative one is imaginary. Stability away from Γ wasn't calculated. Intensities are areas, averaged over directions and for a mole of the formula as it's written. A relative one has the largest as 100, and is null where symmetry forbids the line. Brackets give the direction of the field that is absorbed. Only the main shares of the kinetic energy are given.", "The remaining notes are on the crystal's structure and ground state.", "The gap in r²SCAN+rVV10 is typically 20 to 30% too narrow, by our tests."], "caution": "Some of these results are doubtful; see the notes after them.", "structure": {"cell": {"a": 6.799, "b": 6.709, "c": 8.652, "beta": 108.51}, "sites": [["Ba", "2e", 0.2219, 0.25, 0.4296], ["Sr", "2e", 0.2805, 0.25, 0.9515], ["Ti", "2e", 0.7203, 0.25, 0.8062], ["S", "2e", 0.902, 0.25, 0.0715], ["S", "2e", 0.9188, 0.25, 0.6399], ["S", "4f", 0.503, 0.0059, 0.2508]], "relaxed_in": "r²SCAN+rVV10", "starting_structure": "a calculated one from the Alexandria database"}, "values": {"infrared_active_lines": 18, "strongest_line_cm-1": 460, "its_intensity_km_per_mol": 452, "total_intensity_km_per_mol": 2283, "highest_polar_longitudinal_frequency_cm-1": 505, "lines": [{"frequency_cm-1": -11, "symmetry": "Au (∥ b)", "relative_intensity": 21, "raman_active": false, "kinetic_energy": "S 65%, Sr 33%"}, {"frequency_cm-1": 54, "symmetry": "Bg", "relative_intensity": null, "raman_active": true, "kinetic_energy": "Sr 51%, S 26%, Ba 24%"}, {"frequency_cm-1": 65, "symmetry": "Ag", "relative_intensity": null, "raman_active": true, "kinetic_energy": "Ba 79%"}, {"frequency_cm-1": 70, "symmetry": "Au (∥ b)", "relative_intensity": 6, "raman_active": false, "kinetic_energy": "Ba 59%, Sr 25%"}, {"frequency_cm-1": 74, "symmetry": "Bg", "relative_intensity": null, "raman_active": true, "kinetic_energy": "Ba 61%, Sr 22%"}, {"frequency_cm-1": 82, "symmetry": "Bu (⊥ b)", "relative_intensity": 6, "raman_active": false, "kinetic_energy": "Ba 62%, Sr 26%"}, {"frequency_cm-1": 85, "symmetry": "Ag", "relative_intensity": null, "raman_active": true, "kinetic_energy": "Sr 36%, Ba 33%, S 23%"}, {"frequency_cm-1": 88, "symmetry": "Ag", "relative_intensity": null, "raman_active": true, "kinetic_energy": "Ba 40%, Sr 37%"}, {"frequency_cm-1": 102, "symmetry": "Bg", "relative_intensity": null, "raman_active": true, "kinetic_energy": "S 64%, Ti 25%", "motion": "shifts TiS₄ groups"}, {"frequency_cm-1": 105, "symmetry": "Ag", "relative_intensity": null, "raman_active": true, "kinetic_energy": "Sr 47%, Ba 30%, S 22%"}, {"frequency_cm-1": 110, "symmetry": "Au (∥ b)", "relative_intensity": 2, "raman_active": false, "kinetic_energy": "S 92%", "motion": "turns TiS₄ groups"}, {"frequency_cm-1": 110, "symmetry": "Bg", "relative_intensity": null, "raman_active": true, "kinetic_energy": "S 78%, Sr 15%", "motion": "turns TiS₄ groups"}, {"frequency_cm-1": 122, "symmetry": "Bu (⊥ b)", "relative_intensity": 14, "raman_active": false, "kinetic_energy": "Ba 51%, S 29%, Sr 19%"}, {"frequency_cm-1": 138, "symmetry": "Ag", "relative_intensity": null, "raman_active": true, "kinetic_energy": "S 55%, Ti 32%", "motion": "shifts TiS₄ groups"}, {"frequency_cm-1": 141, "symmetry": "Bu (⊥ b)", "relative_intensity": 21, "raman_active": false, "kinetic_energy": "S 74%", "motion": "turns TiS₄ groups"}, {"frequency_cm-1": 144, "symmetry": "Au (∥ b)", "relative_intensity": 15, "raman_active": false, "kinetic_energy": "S 62%, Ti 19%"}, {"frequency_cm-1": 145, "symmetry": "Bg", "relative_intensity": null, "raman_active": true, "kinetic_energy": "S 95%", "motion": "turns TiS₄ groups"}, {"frequency_cm-1": 148, "symmetry": "Ag", "relative_intensity": null, "raman_active": true, "kinetic_energy": "S 72%, Sr 25%", "motion": "turns TiS₄ groups"}, {"frequency_cm-1": 149, "symmetry": "Bu (⊥ b)", "relative_intensity": 53, "raman_active": false, "kinetic_energy": "Sr 48%, S 31%, Ti 17%"}, {"frequency_cm-1": 152, "symmetry": "Bu (⊥ b)", "relative_intensity": 31, "raman_active": false, "kinetic_energy": "Sr 42%, S 40%, Ti 15%"}, {"frequency_cm-1": 154, "symmetry": "Ag", "relative_intensity": null, "raman_active": true, "kinetic_energy": "S 42%, Sr 39%, Ti 17%", "motion": "shifts TiS₄ groups"}, {"frequency_cm-1": 160, "symmetry": "Au (∥ b)", "relative_intensity": 10, "raman_active": false, "kinetic_energy": "S 87%", "motion": "bends TiS₄ groups"}, {"frequency_cm-1": 173, "symmetry": "Au (∥ b)", "relative_intensity": 9, "raman_active": false, "kinetic_energy": "S 96%", "motion": "bends TiS₄ groups"}, {"frequency_cm-1": 173, "symmetry": "Bg", "relative_intensity": null, "raman_active": true, "kinetic_energy": "S 84%", "motion": "bends TiS₄ groups"}, {"frequency_cm-1": 186, "symmetry": "Ag", "relative_intensity": null, "raman_active": true, "kinetic_energy": "S 88%", "motion": "bends TiS₄ groups"}, {"frequency_cm-1": 187, "symmetry": "Bg", "relative_intensity": null, "raman_active": true, "kinetic_energy": "S 96%", "motion": "bends TiS₄ groups"}, {"frequency_cm-1": 192, "symmetry": "Bu (⊥ b)", "relative_intensity": 4, "raman_active": false, "kinetic_energy": "S 88%", "motion": "bends TiS₄ groups"}, {"frequency_cm-1": 204, "symmetry": "Bu (⊥ b)", "relative_intensity": 2, "raman_active": false, "kinetic_energy": "S 81%", "motion": "bends TiS₄ groups"}, {"frequency_cm-1": 216, "symmetry": "Ag", "relative_intensity": null, "raman_active": true, "kinetic_energy": "S 92%", "motion": "bends TiS₄ groups"}, {"frequency_cm-1": 245, "symmetry": "Ag", "relative_intensity": null, "raman_active": true, "kinetic_energy": "S 87%", "motion": "bends TiS₄ groups"}, {"frequency_cm-1": 253, "symmetry": "Bu (⊥ b)", "relative_intensity": 10, "raman_active": false, "kinetic_energy": "S 88%", "motion": "bends TiS₄ groups"}, {"frequency_cm-1": 398, "symmetry": "Bu (⊥ b)", "relative_intensity": 16, "raman_active": false, "kinetic_energy": "S 97%", "motion": "stretches Ti–S symmetrically"}, {"frequency_cm-1": 398, "symmetry": "Ag", "relative_intensity": null, "raman_active": true, "kinetic_energy": "S 98%", "motion": "stretches Ti–S symmetrically"}, {"frequency_cm-1": 440, "symmetry": "Au (∥ b)", "relative_intensity": 88, "raman_active": false, "kinetic_energy": "S 51%, Ti 49%", "motion": "stretches Ti–S antisymmetrically"}, {"frequency_cm-1": 442, "symmetry": "Bg", "relative_intensity": null, "raman_active": true, "kinetic_energy": "S 51%, Ti 49%", "motion": "stretches Ti–S antisymmetrically"}, {"frequency_cm-1": 456, "symmetry": "Ag", "relative_intensity": null, "raman_active": true, "kinetic_energy": "Ti 53%, S 47%", "motion": "stretches Ti–S antisymmetrically"}, {"frequency_cm-1": 460, "symmetry": "Bu (⊥ b)", "relative_intensity": 100, "raman_active": false, "kinetic_energy": "Ti 52%, S 48%", "motion": "stretches Ti–S antisymmetrically"}, {"frequency_cm-1": 472, "symmetry": "Ag", "relative_intensity": null, "raman_active": true, "kinetic_energy": "Ti 52%, S 47%", "motion": "stretches Ti–S antisymmetrically"}, {"frequency_cm-1": 477, "symmetry": "Bu (⊥ b)", "relative_intensity": 98, "raman_active": false, "kinetic_energy": "S 50%, Ti 50%", "motion": "stretches Ti–S antisymmetrically"}]}, "ground_state": {"method": "r²SCAN+rVV10", "program": "dft", "energy_above_hull_meV_per_atom": 20, "magnetic_order": "none"}, "notes_on_the_results": {"notes": ["The second strongest line, at 477 cm⁻¹, is 98% as strong as the strongest, so a small error could make them change places.", "The Born charges, as means over directions and each element's atoms, are 2.86 for Ba, 2.29 for Sr, 2.52 for Ti and −1.92 for S. A line's dipole needn't follow from the mean Born charges, since their principal values run from 2.45 to 3.59 for Ba, from 1.78 to 2.75 for Sr and from −3.37 to −1.24 for S.", "The lowest vibration at Γ, at 11i cm⁻¹, is too near zero to tell whether the crystal would distort."]}, "run_times": {"this_property": ["r²SCAN+rVV10 finite-difference Γ-point phonons with their ground state (14 atoms, 48 k-points): 2.5 min on 16 vCPUs (Intel Xeon).", "r²SCAN DFPT permittivity and Born charges with their ground state (14 atoms, 48 k-points, further k-points of its own for the field's response): 29 s on 16 vCPUs (AMD EPYC).", "Together these used 47 vCPU-minutes."]}}